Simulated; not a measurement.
{"step": "Al(hfac)I2* → AlI2* + hfac*", "abbreviations": {"hfac": "hexafluoroacetylacetonate, C5HO2F6"}, "face": "η₂-CuAl(001)", "about": "Part of a network of reactions for the thermal atomic layer deposition of CuAl on itself. The slab was cut from the crystal at rev-vdW-DF2's lattice (a = 12.064, b = 4.085, c = 6.914 Å), and is 11.3 Å thick, with its lowest 70% of atoms held and Al and Cu outermost. That cell is monoclinic, with β = 124.9°. In rev-vdW-DF2 it had the lowest surface energy of 43 endings of 6 low-index faces that aren't polar, each in its smallest cell, at chemical potentials midway between those of the film's equilibria with its two neighbouring solids. In rev-vdW-DF2's tests of this slab with Cl, CO and an adatom, a finer k-mesh than the energies' moved an energy of adsorption by up to 0.02 eV (1.6%), a wider cell (where the site was the same) by 0.01 eV (1.1%), and more held layers by 0.05 eV (3.6%), where the percentages are of those energies' mean size. The film is taken to be this form of the crystal, though it may grow in another, or be amorphous.", "method": "Plane-wave PAW DFT in our DFT code. rev-vdW-DF2 made the structures and vibrations, from starts that learned potentials proposed, and r²SCAN+rVV10, optB88-vdW and RPBE are single points on those structures. optB88-vdW is close kin to rev-vdW-DF2, so their agreement shows little, and RPBE has no dispersion, so it binds large fragments too weakly. A star marks what is adsorbed. Each fragment is alone in its cell on a clean face, where a film that grows is crowded and rough. Energies are electronic, with no zero-point energy unless they say so. The slab is Al72Cu66, with its lowest 96 atoms held, in a cell of 1.48 nm² by 30 Å, with a dipole correction. Its k-mesh is 2×2 shifted for structures and 3×3 shifted for energies, which are extrapolated from a Gaussian smearing of 0.2 eV. Each energy had a search for lower electronic states. rev-vdW-DF2's also tested for a magnet, and the other methods have spin only where it found one. Wavenumbers are with the slab held still, so by the reduced mass the stretch of a bond to one of its atoms is too low, by up to about half where that atom is much the lighter. Reactants and products are each at their lowest found, and apart, from runs that aren't among those timed here. Free molecules and solids were relaxed in rev-vdW-DF2 too, in cells and meshes of their own, and each method has one cutoff for them and the slab. Atoms count as bonded within 1.22 times the sum of their covalent radii plus 0.1 Å, and hollows of different stacking aren't told apart.", "search": "The learned potential PET-MAD began 64 scans, and refined the lowest. Another learned potential climbed from 32 copies of the lowest tops. DFT tried 2 of the lowest paths, and a lower one may exist. Moves between sites and conformers are taken to be faster than the step. One calculator jumped between all these structures, which is the likely cause of any warning on its trajectory's energy.", "known_errors": ["Against 15 barriers of small molecules on Ru, Rh, Ir and NiAl, derived from measurements (three are those of functionals that match molecular beams, one of them RPBE), the mean absolute error was 0.41 eV (46% of the mean size) in rev-vdW-DF2, 0.50 (55%) in r²SCAN+rVV10, 0.35 (39%) in optB88-vdW and 0.16 (18%) in RPBE. On average rev-vdW-DF2 put the 7 from the gas 0.56 eV (77%) too low, the 5 splittings on the surface 0.29 eV (31%) too low and the 3 recombinations 0.28 eV (22%) too high. In rev-vdW-DF2, 29 differences between them of over 0.2 eV (0.87 on average) were 58% off, and 86% had the right sign. So rev-vdW-DF2 missed our pass mark (0.2 eV and 25%, with differences under 50% off and 85% right in sign). RPBE met it. Trends between faces are barely tested. No measured case had a halogen, a precursor or a large ligand, or was on Mo or a silicide.", "In all 26 whole reactions that were checked against tabulated enthalpies (of metal halides, carbonyls and RuO₄), all four methods put the way from the gaseous precursor to the film too far uphill, by a mean 1.6 to 1.9 eV a molecule (47% to 57% of the mean size). Their spread doesn't show this error, and how it's shared among the steps is unknown.", "A random 162 steps were searched again on PET-MAD alone, about three times as hard and from another seed. In rev-vdW-DF2 its top was over 0.1 eV lower (about 14% of a typical barrier) in 24, and that much higher in 11. Only 10 of the lower ones were converged saddles that lead to the products, and those were at most 0.5 eV lower.", "As a test of the program alone, VASP made r²SCAN+rVV10 single points on the same structures for 1099 steps of smaller fragments without spin. Its barriers differed from our DFT code's by a mean 0.004 eV (0.6% of their mean size), and by at most 0.03."], "outcome": "The top is a saddle that was converged on DFT's forces, with a negative curvature along its mode. DFT relaxations from its two sides gave the structures before and after it. Those could stop at 0.05 eV/Å, so either may be a shelf and no true minimum. It's the highest point of a path of several stages, not all of which DFT followed.", "top_above_the_reactants_eV": {"rev-vdW-DF2": 0.61, "r²SCAN+rVV10": 0.88, "optB88-vdW": 0.57, "RPBE": 0.37, "range": "0.51 eV, 84% of their mean size (0.31 eV without RPBE)"}, "top_above_the_free_molecule_eV": {"rev-vdW-DF2": -2.34, "r²SCAN+rVV10": -2.31, "optB88-vdW": -2.66, "RPBE": -0.42, "range": "2.24 eV, 116% of their mean size (0.35 eV without RPBE)", "signs": "agree"}, "reaction_energy_eV": {"rev-vdW-DF2": 0.14, "r²SCAN+rVV10": 0.36, "optB88-vdW": 0.15, "RPBE": -0.11, "range": "0.47 eV, 247% of their mean size (0.22 eV without RPBE)", "signs": "differ, but only by RPBE's"}, "rates": {"about": "By transition-state theory, at kT/h over the highest in free energy of the top and the two sides, with no tunnelling, diffusion or count of equivalent paths. Where two fragments meet, a constant is per site, and is to be multiplied by both coverages. The adsorbate's atoms vibrate harmonically on a rigid slab, with imaginary modes and those under 50 cm⁻¹ raised to that, which understates the entropy of what is loosely bound.", "°C": [200, 300, 400], "forward": {"rev-vdW-DF2_zero_point_change_to_the_top_eV": -0.02, "rev-vdW-DF2_prefactor_over_the_top_at_300_°C_per_s": "2.0e+13", "log10_rate_constant_per_s": {"rev-vdW-DF2": [7.0, 8.2, 9.0], "r²SCAN+rVV10": [4.2, 5.8, 7.0], "optB88-vdW": [7.4, 8.5, 9.2], "RPBE": [9.5, 10.2, 10.7], "range": [5.3, 4.4, 3.7], "range_without_RPBE": [3.2, 2.7, 2.2]}}, "backward": {"rev-vdW-DF2_zero_point_change_to_the_top_eV": -0.01, "rev-vdW-DF2_prefactor_over_the_top_at_300_°C_per_s": "3.4e+12", "log10_rate_constant_per_s": {"rev-vdW-DF2": [7.6, 8.5, 9.1], "r²SCAN+rVV10": [7.1, 8.1, 8.8], "optB88-vdW": [8.1, 8.9, 9.5], "RPBE": [7.4, 8.3, 9.0], "range": [1.0, 0.8, 0.7], "range_without_RPBE": [1.0, 0.8, 0.7]}}, "from_the_gas": {"about": "Of an ideal gas that is trapped at every collision, and then either leaves or takes this step, on 15 sites a nm².", "collisions_per_site_and_s_at_10_Pa": [3700.0, 3300.0, 3100.0], "log10_chance_per_collision": {"rev-vdW-DF2": [0.0, 0.0, 0.0], "r²SCAN+rVV10": [0.0, 0.0, 0.0], "optB88-vdW": [0.0, 0.0, 0.0], "RPBE": [-1.6, -2.3, -2.8], "range": [1.6, 2.3, 2.8], "range_without_RPBE": [0.0, 0.0, 0.0]}}}, "in_rev-vdW-DF2": {"apart": {"Al(hfac)I2*": "I to 1 Al; O to 1 Al (×2); C to 1 Al", "AlI2*": "Al to 3 Al and 2 Cu; I to 1 Al (×2)", "hfac*": "O to 1 Al (×2); C to 1 Al"}, "along_the_path": {"before": {"eV_against_the_top_on_the_structures_mesh": -0.52, "parting_Al1–O9_Å": 1.87, "bonded": "Al to 1 Al and 1 Cu; I to 1 Al (×2); O to 1 Al (×2); C to 1 Al"}, "top": {"eV_against_the_top_on_the_structures_mesh": 0.0, "parting_Al1–O9_Å": 3.98, "bonded": "Al to 2 Al and 1 Cu; I to 1 Al; O to 1 Al (×2); C to 1 Al"}, "after": {"eV_against_the_top_on_the_structures_mesh": -0.02, "parting_Al1–O9_Å": 4.11, "bonded": "Al to 1 Al and 1 Cu; I to 1 Al (×2); O to 1 Al (×2); C to 1 Al"}}, "at_the_top": {"bonds_to_the_slab_Å": {"Al1–Cu(s)": [2.32], "Al1–Al(s)": [2.75, 3.16], "I2–Al(s)": [2.94], "O4–Al(s)": [1.77], "C8–Al(s)": [2.14], "O9–Al(s)": [1.75]}, "own_bonds_Å": {"Al1–I2": 2.63, "Al1–I3": 2.56, "O4–C5": 1.34, "C5–C6": 1.36, "C6–C8": 1.49, "C8–O9": 1.4, "C8–C10": 1.53, "C10–F11": 1.39, "C10–F12": 1.35, "C10–F13": 1.36, "C5–C14": 1.52, "C14–F15": 1.38, "C14–F16": 1.35, "C14–F17": 1.35}, "bader_charge_e": -2.3, "bader_charges_e": {"Al1": 1.44, "I2": -0.66, "I3": -0.67, "O4": -1.34, "C5": 0.6, "C6": -0.04, "C8": 0.1, "O9": -1.31, "C10": 1.66, "F11": -0.67, "F12": -0.62, "F13": -0.64, "C14": 1.7, "F15": -0.65, "F16": -0.62, "F17": -0.63}, "work_function_eV": {"clean": 4.1, "with_it": 4.97}, "d_band_centre_of_the_bonded_atoms_when_clean_eV": -3.42, "largest_move_of_a_slab_atom_Å": 0.44, "wavenumbers_cm-1": "8i 19 27 35 36 43 44 53 59 62 71 78 97 111 149 157 207 228 261 292 295 298 336 348 360 376 471 481 501 509 550 603 615 657 681 715 779 828 878 939 998 1009 1059 1082 1112 1146 1169 1238 1336 1597 3101", "structure_Å": "Al1 0.00 0.00 2.04; I2 2.34 -0.72 3.01; I3 -1.95 0.99 3.37; O4 4.10 2.10 1.94; C5 4.38 3.19 2.69; C6 3.70 4.36 2.76; H7 4.12 5.12 3.42; C8 2.44 4.72 2.06; O9 1.62 3.62 1.76; C10 1.65 5.69 2.93; F11 0.50 6.16 2.30; F12 1.21 5.15 4.09; F13 2.38 6.80 3.25; C14 5.58 2.97 3.59; F15 6.72 2.68 2.85; F16 5.40 1.90 4.40; F17 5.89 4.03 4.36; Al(s) 2.31 -0.90 0.08; Cu(s) 0.26 0.65 -0.18; Al(s) -0.45 -1.84 0.04; Al(s) 4.49 1.98 0.22; Al(s) 3.12 5.71 0.29; Al(s) 1.09 3.01 0.21"}}, "notes": ["Whatever has over nine atoms other than H is in a wider cell than the rest. Each energy is taken against its own cell's clean slab.", "No barrier was sought between the gas and its adsorbed state."], "run_times": ["a search for a fragment's poses with the learned potential PET-MAD (155 atoms): 2,437 s on 16 vCPUs (Intel Xeon).", "a search for a step's saddles with the learned potential PET-MAD (155 atoms): 7,894 s on 16 vCPUs (Intel Xeon).", "rev-vdW-DF2 search for a saddle and its ends in our DFT code, with the learned potential PET-MAD choosing the steps (155 atoms): 1,954 s on 16 vCPUs (AMD EPYC).", "rev-vdW-DF2 relaxation of a slab in our DFT code (138 atoms): 83 s on 16 vCPUs (AMD EPYC).", "rev-vdW-DF2 single point on a slab in our DFT code, with a search for lower electronic states, 3 runs (138 to 155 atoms): 58 to 1,018 s each on 16 vCPUs (AMD EPYC, Intel Xeon).", "r²SCAN+rVV10 single point on a slab in our DFT code, with a search for lower electronic states, 2 runs (138 to 155 atoms): 311 to 335 s each on 16 vCPUs (AMD EPYC).", "optB88-vdW single point on a slab in our DFT code, with a search for lower electronic states, 2 runs (138 to 155 atoms): 156 to 238 s each on 16 vCPUs (AMD EPYC, Intel Xeon).", "RPBE single point on a slab in our DFT code, with a search for lower electronic states, 2 runs (138 to 155 atoms): 91 to 166 s each on 16 vCPUs (AMD EPYC, Intel Xeon).", "searches for saddles and their ends with a learned potential, and not DFT (155 atoms): 35 s on one shared H100.", "rev-vdW-DF2 force constants of an adsorbate by finite differences in our DFT code, 3 runs (155 atoms): 1,368 to 3,223 s each on 16 vCPUs (Intel Xeon)."]}